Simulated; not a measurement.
{"material": "amorphous Ge₁₆Sb₁₆Se₆₈", "nominal_atomic_percent": {"Ge": 16.0, "Sb": 16.0, "Se": 68.0}, "how_its_cells_were_made": "A learned potential (a NEP) cooled 6 melts of about 100 atoms (starting temperature 1200 K) at 0.7 K/ps, under 0.3 GPa, and another, PET-MAD, annealed them. VASP, in r²SCAN+rVV10 without spin, then relaxed each glass's atoms and volume at 0 K. The melts were cooled under a load, which was chosen to bring six trial glasses near their measured densities. So fast a quench leaves more disorder than a real glass has, and the composition may really crystallise or unmix.", "cell": "Number 1 of 6. One cell's values scatter about the glass's.", "atoms_in_the_cell": {"Ge": 16, "Sb": 16, "Se": 68}, "structure": {"method": "A learned potential's quench, last relaxed in r²SCAN+rVV10 by our DFT code.", "cubic_cell_side_angstrom": 14.53, "positions_angstrom": {"Ge": [[9.85, 1.6, 9.97], [11.95, 9.11, 8.71], [7.79, 13.69, 0.0], [10.89, 10.71, 1.77], [12.54, 2.34, 12.22], [1.1, 6.42, 2.45], [6.64, 4.49, 0.67], [6.45, 11.03, 11.9], [13.46, 1.64, 8.79], [1.08, 4.35, 7.04], [4.16, 7.02, 6.64], [4.4, 3.53, 6.43], [0.73, 8.85, 10.26], [0.69, 1.19, 14.44], [5.99, 9.68, 5.58], [13.42, 6.03, 4.55]], "Sb": [[12.6, 7.81, 0.92], [11.23, 1.86, 5.3], [10.12, 9.67, 5.9], [8.35, 5.64, 12.23], [7.89, 2.82, 6.74], [10.04, 9.1, 13.01], [4.24, 11.36, 9.27], [13.82, 13.32, 2.42], [5.01, 1.66, 0.1], [7.38, 11.16, 2.7], [2.68, 11.22, 1.01], [2.91, 0.28, 8.15], [0.28, 12.01, 9.38], [4.15, 7.34, 0.63], [0.96, 4.43, 13.19], [11.01, 12.57, 8.42]], "Se": [[2.34, 7.78, 11.67], [11.25, 12.13, 14.36], [11.24, 6.98, 4.22], [0.47, 10.77, 11.64], [7.68, 8.44, 4.65], [7.89, 2.76, 9.41], [12.98, 1.99, 14.52], [10.0, 5.29, 5.29], [0.88, 3.0, 9.03], [6.99, 0.87, 13.12], [13.39, 4.44, 11.65], [6.24, 2.72, 2.17], [14.01, 4.69, 2.69], [5.71, 1.67, 5.87], [10.05, 7.94, 7.95], [6.52, 6.72, 1.47], [12.7, 10.33, 6.85], [10.62, 2.39, 2.78], [6.3, 9.72, 8.01], [13.33, 4.83, 6.6], [2.38, 5.48, 11.25], [4.81, 1.47, 9.48], [6.58, 13.65, 2.02], [6.2, 11.91, 4.87], [8.95, 11.68, 7.16], [7.31, 8.99, 10.99], [1.07, 11.97, 3.81], [1.73, 1.94, 1.88], [1.93, 2.03, 12.61], [12.47, 14.07, 5.55], [13.42, 7.49, 9.71], [3.09, 12.84, 2.97], [4.55, 9.59, 1.85], [9.04, 3.92, 3.61], [0.59, 7.65, 4.46], [12.63, 9.38, 13.42], [10.68, 6.72, 12.22], [3.76, 8.88, 5.27], [5.28, 7.67, 8.64], [4.22, 3.66, 8.84], [2.26, 6.27, 7.86], [10.12, 14.12, 0.41], [13.36, 0.49, 10.87], [5.06, 4.03, 13.49], [7.83, 11.43, 13.75], [11.38, 2.72, 8.48], [4.21, 10.49, 12.52], [7.05, 7.82, 13.13], [9.08, 0.64, 6.05], [12.84, 9.76, 2.7], [14.51, 1.16, 3.26], [3.97, 12.53, 13.68], [1.45, 9.95, 8.24], [8.89, 4.59, 14.53], [9.56, 13.83, 10.25], [2.37, 13.38, 10.27], [3.31, 5.72, 2.5], [9.82, 11.94, 3.47], [0.72, 7.64, 0.48], [14.25, 0.45, 6.85], [9.63, 8.77, 1.13], [11.41, 10.79, 10.32], [10.18, 2.49, 12.15], [2.29, 3.25, 5.34], [5.5, 5.41, 5.52], [4.2, 12.81, 7.13], [0.49, 13.35, 0.09], [6.29, 12.69, 10.26]]}}, "density": {"method": "The volume that VASP's r²SCAN+rVV10 gave after the learned potential's quench.", "known_error": "It was about 4% under the measured density in 32 chalcogenide glasses and films.", "g_per_cm3": 4.59}, "thermal_conductivity": {"method": "Calculated by the harmonic theory of Allen and Feldman, in r²SCAN+rVV10 without spin, by our plane-wave PAW DFT code. That relaxed the cell's atoms again at its volume, to 0.003 eV/Å, and found its force constants by perturbation theory, at 300 eV and Γ. They were interpolated to 4×4×4 wavevectors, with the long-ranged forces of the Born charges. A mode's diffusivity sums its couplings to the others by the heat flux, and we gave that sum's delta function a Gaussian's standard deviation of 0.36 meV, which is four spacings of the lower half of the modes. The modes have Bose–Einstein statistics, and the structure is frozen at every temperature. Anharmonicity, the long free paths of sound waves, any electrons' heat and a film's interfaces are left out.", "known_error": "It usually reads low, and it failed its check on changes. For about 35 chalcogenide glasses and films at room temperature, it gave a median of about 0.75 of the measured value, and 0.6 to 1.15 for eight in ten. Most bulk selenides read about 0.7, as did Ge₂Sb₂Te₅, the best-measured film, while one laboratory's films and two Te-rich glasses mostly read high. It followed the changes among bulk Ge–Ga–Se glasses, but among like tellurides it did worse than assuming none. Other temperatures are unchecked, and many such glasses soften or crystallise below 600 K.", "at_300_k_w_per_m_k": 0.139, "along_x_y_and_z_at_300_k_w_per_m_k": [0.161, 0.142, 0.115], "by_temperature_w_per_m_k": {"100 K": 0.127, "150 K": 0.134, "200 K": 0.137, "250 K": 0.138, "300 K": 0.139, "400 K": 0.14, "500 K": 0.141, "600 K": 0.141}}, "dielectric_response": {"method": "Perturbation theory in r²SCAN+rVV10 by our DFT code, on one shifted k-point, with the ions' part from the harmonic modes at Γ. One soft mode can dominate that part in a cell.", "known_error": "These weren't checked against measurements, and defect levels in a quenched cell's gap can inflate them. In 99 chalcogenide cells the electronic constant was a median 6% above that of a method in VASP, and the static one 9%.", "electronic_dielectric_constant": 7.27, "static_dielectric_constant": 12.7, "mean_born_charges_e": {"Ge": 2.45, "Sb": 2.65, "Se": -1.2}}, "run_times": ["r²SCAN+rVV10 relaxation, perturbation theory with a field and Allen–Feldman sums in our DFT code (100 atoms): 1,467 s on 16 vCPUs (AMD EPYC)."]}